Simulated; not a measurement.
{"formula": "ZnSe", "space_group": "F-43m", "property": "relaxed structure and ground state", "method": {"name": "OFR2", "program": "VASP 6.6.1", "in_general": "The crystal is relaxed with density functional theory in VASP, a plane-wave PAW code, using OFR2, a meta-GGA functional that takes the density's Laplacian in place of the orbitals' kinetic energy, with spin. DFT starts from a learned potential's guess (PET-MAD or PET-OMat) where that lies near the starting structure, and from the starting structure too where the guess goes far. A few collinear magnetic orders are tried wherever a moment survives, and the relaxation keeps the starting symmetry unless such an order lowers it. All this is at 0 K, for perfectly ordered crystals, without zero-point energy, spin–orbit coupling, a Hubbard U or long-range dispersion forces. VASP gives the energies, forces and stresses, and our own optimiser moves the atoms and the cell, with the stress corrected for the finite cutoff. In our tests 14 of 17 magnets with up to four atoms gave a result, for 4 to 38 core-hours each, and most larger ones hadn't after three hours on 16 CPUs. Its stress missed its energy's slope by enough to move the volumes of elemental H, Mn and Fe by 4 to 5%, and its forces on Zr were noisy by up to 0.08 eV/Å. Two elements that it doesn't take here converged in it to energies that seem too low by over 0.1 eV per atom, and a compound could do the same.", "caveats": ["In our tests this functional took one or more elements, which it isn't run on, to energies that seem too low by over 0.1 eV per atom. A compound could do the same."]}, "structure": {"cell": {"a": 5.63}, "sites": [["Zn", "4a", 0, 0, 0], ["Se", "4c", 0.25, 0.25, 0.25]], "relaxed_in": "OFR2", "starting_structure": "a measured one from the Crystallography Open Database", "before_relaxation": {"space_group": "F-43m", "cell": {"a": 5.668}, "sites": [["Zn", "4a", 0, 0, 0], ["Se", "4c", 0.25, 0.25, 0.25]]}}, "values": {"volume_Å3_per_atom": 22.31, "density_g_per_cm3": 5.37, "formation_energy_eV_per_atom": -0.753, "band_gap_eV": 1.5, "least_direct_gap_eV": 1.5, "magnetic_order": "none"}, "measured": ["Measured at an unlisted temperature: a = 5.668 Å (Wyckoff, Crystal Structures, volume 1, 1963; COD 9008857). The relaxed volume is 2.0% smaller."], "notes_on_the_results": {"notes": ["Relaxed ZnSe: space group F-43m, 2 atoms in the primitive cell, 22.31 Å³ per atom, 5.37 g/cm³", "Neighbours: Zn has 4 Se at 2.44 Å [ZnSe₄ tetrahedron]. Se has 4 Zn at 2.44 Å. The shortest Zn–Zn distance is 3.98 Å.", "Formation energy: −0.753 eV per atom, from hcp Zn (space group P6_3/mmc) and trigonal Se (space group P3_121).", "Magnetism: no moments survive from a start with parallel spins.", "Band gap (OFR2): 1.50 eV, direct, at Γ."]}, "run_times": {"this_calculation": ["VASP, OFR2 single point, 2 runs (2 atoms): 14 s (5×5×5 k-mesh, spin-polarised, light settings) and 20 s (432 k-points) on 4 vCPUs (Intel Xeon).", "The learned potential PET-OMat, finite-difference Hessian to precondition DFT's relaxation (2 atoms): 11 s on 4 vCPUs (AMD EPYC).", "VASP, OFR2 relaxation (2 atoms, 5×5×5 k-mesh, 2 steps): 26 s on 4 vCPUs (Intel Xeon).", "VASP, OFR2 single point with band energies (2 atoms, 6×6×6 k-mesh, bands at 70 k-points): 42 s on 4 vCPUs (Intel Xeon).", "Together these used 7.5 vCPU-minutes."]}}